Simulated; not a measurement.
{"step": "CH3C(O)CC(CH)O* → CH2C(O)CC(CH)O* + H*", "face": "Mo(110)", "about": "Part of a network of reactions for the thermal atomic layer deposition of Mo on itself. The slab was cut from the crystal at rev-vdW-DF2's lattice (a = 3.149 Å), and is 6.7 Å thick, with its lowest 50% of atoms held. In rev-vdW-DF2's tests of this slab with Cl, CO and an adatom, a finer k-mesh than the energies' moved an energy of adsorption by up to 0.03 eV (1.5%), a wider cell (where the site was the same) by 0.02 eV (0.8%), and more held layers by 0.02 eV (0.9%), where the percentages are of those energies' mean size. ", "method": "Plane-wave PAW DFT in our DFT code. rev-vdW-DF2 made the structures and vibrations, from starts that learned potentials proposed, and r²SCAN+rVV10, optB88-vdW and RPBE are single points on those structures. optB88-vdW is close kin to rev-vdW-DF2, so their agreement shows little, and RPBE has no dispersion, so it binds large fragments too weakly. A star marks what is adsorbed. Each fragment is alone in its cell on a clean face, where a film that grows is crowded and rough. Energies are electronic, with no zero-point energy unless they say so. The slab is Mo64, with its lowest 32 atoms held, in a cell of 1.12 nm² by 25 Å, with a dipole correction. Its k-mesh is 2×2 shifted for structures and 3×3 for energies, which are extrapolated from a Gaussian smearing of 0.2 eV. Each energy had a search for lower electronic states. rev-vdW-DF2's also tested for a magnet, and the other methods have spin only where it found one. Wavenumbers are with the slab held still, so by the reduced mass the stretch of a bond to one of its atoms is too low, by up to about half where that atom is much the lighter. Reactants and products are each at their lowest found, and apart, from runs that aren't among those timed here. Atoms count as bonded within 1.22 times the sum of their covalent radii plus 0.1 Å, and hollows of different stacking aren't told apart.", "search": "The learned potential PET-MAD began 18 scans and 40 guesses with the bonds half made, and refined the lowest, which it also tried at 24 other places. Another learned potential climbed from 32 copies of the lowest tops. DFT tried 4 of the lowest paths, and a lower one may exist. Moves between sites and conformers are taken to be faster than the step. One calculator jumped between all these structures, which is the likely cause of any warning on its trajectory's energy.", "known_errors": ["Against 15 barriers of small molecules on Ru, Rh, Ir and NiAl, derived from measurements (three are those of functionals that match molecular beams, one of them RPBE), the mean absolute error was 0.41 eV (46% of the mean size) in rev-vdW-DF2, 0.50 (55%) in r²SCAN+rVV10, 0.35 (39%) in optB88-vdW and 0.16 (18%) in RPBE. On average rev-vdW-DF2 put the 7 from the gas 0.56 eV (77%) too low, the 5 splittings on the surface 0.29 eV (31%) too low and the 3 recombinations 0.28 eV (22%) too high. In rev-vdW-DF2, 29 differences between them of over 0.2 eV (0.87 on average) were 58% off, and 86% had the right sign. So rev-vdW-DF2 missed our pass mark (0.2 eV and 25%, with differences under 50% off and 85% right in sign). RPBE met it. Trends between faces are barely tested. No measured case had a halogen, a precursor or a large ligand, or was on Mo or a silicide.", "A random 162 steps were searched again on PET-MAD alone, about three times as hard and from another seed. In rev-vdW-DF2 its top was over 0.1 eV lower (about 14% of a typical barrier) in 24, and that much higher in 11. Only 10 of the lower ones were converged saddles that lead to the products, and those were at most 0.5 eV lower.", "As a test of the program alone, VASP made r²SCAN+rVV10 single points on the same structures for 1099 steps of smaller fragments without spin. Its barriers differed from our DFT code's by a mean 0.004 eV (0.6% of their mean size), and by at most 0.03."], "outcome": "The top is a saddle that was converged on DFT's forces, with a negative curvature along its mode. DFT relaxations from its two sides gave the structures before and after it. Those could stop at 0.05 eV/Å, so either may be a shelf and no true minimum.", "top_above_the_reactants_eV": {"rev-vdW-DF2": 0.87, "r²SCAN+rVV10": 0.91, "optB88-vdW": 0.96, "RPBE": 1.0, "range": "0.13 eV, 14% of their mean size (0.09 eV without RPBE)"}, "reaction_energy_eV": {"rev-vdW-DF2": 0.01, "r²SCAN+rVV10": -0.07, "optB88-vdW": 0.07, "RPBE": 0.18, "range": "0.25 eV, of values near zero (0.14 eV without RPBE)", "signs": "differ"}, "rates": {"about": "By transition-state theory, at kT/h over the highest in free energy of the top and the two sides, with no tunnelling, diffusion or count of equivalent paths. Where two fragments meet, a constant is per site, and is to be multiplied by both coverages. The adsorbate's atoms vibrate harmonically on a rigid slab, with imaginary modes and those under 50 cm⁻¹ raised to that, which understates the entropy of what is loosely bound.", "°C": [200, 300, 400], "forward": {"rev-vdW-DF2_zero_point_change_to_the_top_eV": -0.17, "rev-vdW-DF2_prefactor_over_the_top_at_300_°C_per_s": "3.8e+12", "log10_rate_constant_per_s": {"rev-vdW-DF2": [5.1, 6.4, 7.4], "r²SCAN+rVV10": [4.7, 6.1, 7.1], "optB88-vdW": [4.2, 5.7, 6.7], "RPBE": [3.7, 5.3, 6.4], "range": [1.4, 1.1, 1.0], "range_without_RPBE": [0.9, 0.7, 0.7]}}, "backward": {"rev-vdW-DF2_zero_point_change_to_the_top_eV": -0.01, "rev-vdW-DF2_prefactor_over_the_top_at_300_°C_per_s": "7.5e+12", "log10_rate_constant_per_s": {"rev-vdW-DF2": [3.8, 5.4, 6.5], "r²SCAN+rVV10": [2.5, 4.4, 5.7], "optB88-vdW": [3.5, 5.2, 6.4], "RPBE": [4.2, 5.7, 6.8], "range": [1.7, 1.3, 1.1], "range_without_RPBE": [1.3, 1.0, 0.8]}}}, "in_rev-vdW-DF2": {"apart": {"CH3C(O)CC(CH)O*": "C to 3 Mo (×2); O to 3 Mo; C to 2 Mo (×2); O to 2 Mo", "CH2C(O)CC(CH)O*": "C to 3 Mo; C to 2 Mo (×3); O to 2 Mo; C to 1 Mo; O to 3 Mo", "H*": "H to 3 Mo"}, "along_the_path": {"before": {"eV_against_the_top_on_the_structures_mesh": -0.78, "parting_C7–H10_Å": 1.1, "bonded": "C to 3 Mo; C to 2 Mo (×3); O to 2 Mo; O to 3 Mo"}, "top": {"eV_against_the_top_on_the_structures_mesh": 0.0, "parting_C7–H10_Å": 1.51, "bonded": "C to 3 Mo (×2); C to 2 Mo (×2); O to 2 Mo (×2); C to 1 Mo; H to 1 Mo"}, "after": {"eV_against_the_top_on_the_structures_mesh": -0.7, "parting_C7–H10_Å": 2.51, "bonded": "C to 3 Mo; C to 2 Mo (×3); O to 2 Mo (×2); C to 1 Mo; H to 3 Mo"}}, "at_the_top": {"bonds_to_the_slab_Å": {"C1–Mo(s)": [2.22, 2.27, 2.28], "C3–Mo(s)": [2.26, 2.54], "O4–Mo(s)": [2.15, 2.17], "C5–Mo(s)": [2.2, 2.22], "C6–Mo(s)": [2.42, 2.55, 2.58], "C7–Mo(s)": [2.4], "H10–Mo(s)": [1.84], "O11–Mo(s)": [2.11, 2.18]}, "own_bonds_Å": {"C1–C3": 1.48, "C3–O4": 1.39, "C3–C5": 1.43, "C5–C6": 1.44, "C6–C7": 1.45, "C6–O11": 1.43}, "bader_charge_e": -2.66, "bader_charges_e": {"C1": -0.69, "C3": 0.4, "O4": -1.07, "C5": -0.42, "C6": 0.27, "C7": -0.12, "O11": -1.06}, "work_function_eV": {"clean": 4.84, "with_it": 4.43}, "d_band_centre_of_the_bonded_atoms_when_clean_eV": -0.21, "largest_move_of_a_slab_atom_Å": 0.23, "wavenumbers_cm-1": "1019i 116 175 245 254 311 327 373 405 423 435 446 476 487 523 548 577 626 757 818 865 893 953 1036 1057 1117 1202 1363 1388 1584 2854 2995 3074", "structure_Å": "C1 0.00 0.00 1.54; H2 0.72 0.31 2.33; C3 -1.42 -0.28 1.85; O4 -1.72 -1.63 1.73; C5 -2.52 0.62 1.75; C6 -2.62 2.05 1.87; C7 -1.80 3.10 2.45; H8 -2.36 3.86 3.01; H9 -0.91 2.74 2.97; H10 -0.94 3.94 1.55; O11 -3.98 2.39 1.62; Mo(s) -0.28 -1.79 0.15; Mo(s) -1.24 1.00 0.00; Mo(s) 1.46 0.89 0.05; Mo(s) -3.11 -1.68 0.07; Mo(s) -4.07 0.77 0.16; Mo(s) -2.03 3.58 0.10; Mo(s) -4.88 3.48 0.06"}}, "run_times": ["a search for a fragment's poses with the learned potential PET-MAD (75 atoms): 481 s on 16 vCPUs (AMD EPYC).", "a search for a step's saddles with the learned potential PET-MAD (75 atoms): 376 s on 16 vCPUs (AMD EPYC).", "rev-vdW-DF2 search for a saddle and its ends in our DFT code, with the learned potential PET-MAD choosing the steps, 2 runs (75 atoms): 558 to 729 s each on 16 vCPUs (AMD EPYC).", "rev-vdW-DF2 relaxation of a slab in our DFT code (64 atoms): 29 s on 16 vCPUs (AMD EPYC).", "rev-vdW-DF2 single point on a slab in our DFT code, with a search for lower electronic states, 3 runs (64 to 75 atoms): 20 to 298 s each on 16 vCPUs (AMD EPYC).", "r²SCAN+rVV10 single point on a slab in our DFT code, with a search for lower electronic states, 2 runs (64 to 75 atoms): 166 to 628 s each on 16 vCPUs (AMD EPYC).", "optB88-vdW single point on a slab in our DFT code, with a search for lower electronic states, 2 runs (64 to 75 atoms): 41 to 87 s each on 16 vCPUs (AMD EPYC, Intel Xeon).", "RPBE single point on a slab in our DFT code, with a search for lower electronic states, 2 runs (64 to 75 atoms): 45 to 64 s each on 16 vCPUs (AMD EPYC, Intel Xeon).", "searches for saddles and their ends with a learned potential, and not DFT (75 atoms): 18 s on one shared H100.", "rev-vdW-DF2 force constants of an adsorbate by finite differences in our DFT code, 2 runs (75 atoms): 1,167 to 1,274 s each on 16 vCPUs (Intel Xeon)."]}